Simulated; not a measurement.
{"formula": "Li6Si2O7", "space_group": "P-42_1m", "property": "lattice thermal conductivity", "of": {"temperature_K": 300}, "method": {"name": "the phonons' Boltzmann equation with three-phonon, four-phonon and isotope scattering, and wave-like tunnelling between branches, on forces from r²SCAN", "program": "The DFT code, phono3py 4.13 and FourPhonon 1.3, with our own scripts for the force constants", "known_error": "Our test against measurement left out runs that failed such a check."}, "notes": ["An element's sites are numbered in the order in which the structure lists them.", "Wavevectors q are in the reciprocal axes of the conventional cell.", "The remaining notes are on the crystal's structure and ground state.", "The gap in r²SCAN is typically 20 to 30% too narrow, by our tests."], "caution": "Some of these results are doubtful; see the notes after them.", "values": {"conductivity_W_per_m_K": null}, "structure": {"cell": {"a": 7.693, "c": 4.83}, "sites": [["Li", "4e", 0.1109, 0.6109, 0.1854], ["Li", "8f", 0.0827, 0.136, 0.2036], ["Si", "4e", 0.3558, 0.8558, 0.3212], ["O", "2c", 0, 0.5, 0.8157], ["O", "4e", 0.3692, 0.8692, 0.656], ["O", "8f", 0.0985, 0.1635, 0.7897]], "relaxed_in": "r²SCAN", "starting_structure": "a measured one from the Crystallography Open Database"}, "ground_state": {"method": "r²SCAN", "program": "dft", "energy_above_hull_meV_per_atom": 16, "magnetic_order": "none"}, "notes_on_the_results": {"notes": ["The conductivity isn't settled, since the mesh of phonons is too coarse for it.", "The solution itself came to 2.96 W/(m K), as a mean over directions. That and the figures below may be far off, and count as no values. The force constants were fitted to the forces in 48 randomly displaced supercells, with Born charges found by perturbation theory with r²SCAN.", "By direction, the solution came to 3.01 W/(m K) in the plane of a and b, and 2.87 along c. These values by direction aren't settled, since the mesh of phonons is too coarse for them.", "The heat capacity is 2.92 MJ/(m³ K). In displacements as large as classical thermal motion's, the cubic forces are 16% of the harmonic ones. The strongest bonds set that figure, which says little of a loosely held atom. Over all the modes, most of which carry little heat, the phonons' widths are on average 5.0% of their frequencies. Four-phonon collisions make 15% of the scattering of those that carry the heat.", "Half of the heat is carried by phonons below 71 cm⁻¹, and nine tenths below 216, in a spectrum that reaches 1070 and whose widest gap runs from 699 to 846. Half is carried by free paths of over 16 nm, in modes that hold 0.28% of the heat capacity. Half is carried by phonons that are faster than 4.5 km/s, and half by those that live longer than 3.3 ps. These medians follow whichever modes still carry the heat, so more scattering can raise them.", "By frequency, in steps of 50 cm⁻¹ from zero, the shares of the heat are 22, 45, 14, 8, 3, 2 and 2%, with 5% above 350. By branch, counted from the lowest at each wavevector, the first 6 carry 25, 27, 20, 4, 4 and 3%, and the other 84 together 18%.", "These are the 8 modes with the largest shares of the heat on this mesh of 175 wavevectors, each with its number of equivalent wavevectors, its frequency, speed and lifetime, and their joint share: branch 1 at q = (1/5, 0, 0), ×4, 41 cm⁻¹, 4.7 km/s, 16 ps, 10.5%; branch 2 at q = (1/5, 0, 0), ×4, 53 cm⁻¹, 5.7 km/s, 9.6 ps, 9.0%; branch 3 at q = (1/5, 0, 0), ×4, 71 cm⁻¹, 7.7 km/s, 4.1 ps, 7.2%; branch 2 at q = (0, 0, 1/7), ×2, 48 cm⁻¹, 4.7 km/s, 14 ps, 5.7%; branch 1 at q = (0, 0, 1/7), ×2, 48 cm⁻¹, 4.7 km/s, 14 ps, 5.7%; branch 3 at q = (0, 0, 1/7), ×2, 71 cm⁻¹, 7.0 km/s, 6.2 ps, 5.2%; branch 1 at q = (1/5, 0, 1/7), ×8, 59 cm⁻¹, 4.3 km/s, 4.8 ps, 4.9%; branch 2 at q = (1/5, 0, 1/7), ×8, 70 cm⁻¹, 4.7 km/s, 3.1 ps, 3.8%. The modes nearest Γ also stand for the longer waves that the mesh misses, so their shares, and those of the lowest frequencies, depend on the mesh. The four-phonon rates are sampled at random, so the lifetime and share of a mode that is scattered mostly that way can be far off.", "It would be 14% higher without four-phonon scattering, 1% higher with one isotope of each element, and the same by relaxation times, which treat every collision as resisting the flow. Tunnelling between modes gives 34% of it, or 1.0 W/(m K), which is left out of the shares of the heat above. Our own correction for the longest sound waves, which phono3py's mesh samples poorly, gives 16% of the conductivity. In grains of 100 nm, whose walls scatter every phonon, it is 2.50 W/(m K), or 84% as much. That includes 1.0 W/(m K) of tunnelling, which was calculated again with the walls' scattering added to the modes' widths. Of the heat in those grains, tunnelling aside, half is carried below 82 cm⁻¹ and nine tenths below 263, and the lowest three branches carry 63%. Tunnelling isn't calculated again for the mean values without four-phonon scattering and with one isotope of each element, but is held at 1.0 W/(m K).", "By the fitted force constants, the lowest optical mode at Γ is 133 cm⁻¹, moving the atoms mostly perpendicular to c, with 86% of its kinetic energy on O (45% on O3 and 36% on O1); and the lowest mode of the waves that double the cell, at M, is 49 cm⁻¹, moving the atoms mostly perpendicular to c, with 71% of its kinetic energy on O (43% on O3 and 16% on O1), 17% on Li and 12% on Si. A mode can be low because its atoms are heavy, so these shares needn't show which atom is held most loosely.", "At 300 K its phonons are strongly damped. Heat then also shifts their frequencies, which is left out, and can change the value by a third or more.", "A separate calculation of its harmonic spectrum, by frozen waves, found no imaginary mode at its own wavevectors."]}, "run_times": {"this_property": ["Drawing of randomly displaced supercells: 3 s on 4 vCPUs (Intel Xeon).", "r²SCAN single point, 45 runs: from 10 s (90 atoms, 4 k-points) to 1.9 min (150 atoms, 4 k-points) on 4 vCPUs, summing to 24 min.", "r²SCAN single point, 5 runs (150 atoms): from 8 s (2 k-points) to 23 s (2×2×2 k-mesh) on 16 vCPUs (AMD EPYC), summing to 78 s.", "r²SCAN single point, 2 runs: 3 s (150 atoms, 4 k-points) and 3 s (120 atoms, 2×2×2 k-mesh) on one H100 GPU.", "r²SCAN DFPT permittivity and Born charges with their ground state (30 atoms, 45 k-points, further k-points of its own for the field's response): 30 s on 4 vCPUs (Intel Xeon 6975P-C).", "phono3py and FourPhonon, phonon Boltzmann transport with three-phonon scattering and randomly sampled four-phonon processes, after a fit of force constants to given forces (30 atoms, 175 three-phonon q-points): 3.2 min on 16 vCPUs (AMD EPYC).", "Together these used 2.8 vCPU-hours and 6 s of an H100."]}}